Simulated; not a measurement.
{"formula": "FeCO3", "space_group": "R-3c", "property": "permittivity and refractive index", "units": {}, "notes": ["The starting structure is a measured one from the Crystallography Open Database, with 10 atoms in the primitive cell.", "The ground states with a U are in PBE+U (U = 3.5 eV on Fe) and r²SCAN+U (U = 2.5 eV on Fe).", "Each ground state has the lowest of a few collinear magnetic orders, which needn't be the real crystal's.", "A method without structure_from relaxed the crystal itself. Its time sums all of its runs on this crystal, with any search of magnetic orders. A method with structure_from starts from that ground state, whose runs its time leaves out, and so does one with relaxed_again_from, which then relaxes the crystal by its own method. Runs on elements and free atoms, which many crystals share, are mostly left out too. Machines differ, so like runs' times can differ severalfold. K-points are counted before symmetry."], "caution": "Some of these results are doubtful; see the notes after them.", "calculated": {"GGAs": [{"method": "BLYP", "program": "dft", "structure_from": "BLYP", "calculation": "the dielectric response", "magnetic_order_of_its_ground_state": "antiferromagnetic", "qualified_as": {"refractive index": "of the electrons alone, at long wavelengths", "birefringence": "of the electrons alone, at long wavelengths; in size"}, "caution": "Some of these results are doubtful; see the notes after them.", "values": {"static permittivity": 11.9, "electronic permittivity": 5.33, "refractive index": 2.31, "birefringence": 0.443}, "details": {"static permittivity": "a mean over directions, with 13.1 along a and 9.46 along c of the calculated R-3c cell", "electronic permittivity": "a mean over directions, with 5.99 along a and 4.02 along c of the calculated R-3c cell", "refractive index": "a mean over directions, with 2.45 along a and 2 along c of the calculated R-3c cell"}, "vCPU_hours": 3.0, "longest_run": "BLYP DFPT Γ-point phonons, permittivity and Born charges with their ground state (10 atoms, 384 k-points, 384-point k-mesh for the field's response in a reduced basis, 720-point k-mesh for the sum of the electric susceptibility, spin-polarised): 11 min on 16 vCPUs (AMD EPYC)", "notes_on_the_results": {"notes": ["In BLYP, whose gaps are usually too narrow, the least direct gap is only 0.33 eV, so the index and the figures that follow from it may be too large."]}}, {"method": "PBE", "program": "dft", "structure_from": "PBE", "calculation": "the dielectric response", "magnetic_order_of_its_ground_state": "antiferromagnetic", "qualified_as": {"refractive index": "of the electrons alone, at long wavelengths", "birefringence": "of the electrons alone, at long wavelengths; in size"}, "caution": "Some of these results are doubtful; see the notes after them.", "values": {"static permittivity": 13.2, "electronic permittivity": 7.71, "refractive index": 2.78, "birefringence": 0.0882}, "details": {"static permittivity": "a mean over directions, with 14 along a and 11.7 along c of the calculated R-3c cell", "electronic permittivity": "a mean over directions, with 7.87 along a and 7.39 along c of the calculated R-3c cell", "refractive index": "a mean over directions, with 2.81 along a and 2.72 along c of the calculated R-3c cell"}, "vCPU_hours": 5.4, "longest_run": "PBE DFPT Γ-point phonons, permittivity and Born charges with their ground state (20 atoms, 200 k-points, 800-point k-mesh for the field's response in a reduced basis, spin-polarised): 20 min on 16 vCPUs (AMD EPYC)", "notes_on_the_results": {"notes": ["In PBE, whose gaps are usually too narrow, the least direct gap is only 0.33 eV, so the index and the figures that follow from it may be too large."]}}, {"method": "revPBE", "program": "dft", "structure_from": "revPBE", "calculation": "the dielectric response", "magnetic_order_of_its_ground_state": "antiferromagnetic", "qualified_as": {"refractive index": "of the electrons alone, at long wavelengths", "birefringence": "of the electrons alone, at long wavelengths; in size"}, "caution": "Some of these results are doubtful; see the notes after them.", "values": {"static permittivity": 11.6, "electronic permittivity": 4.71, "refractive index": 2.17, "birefringence": 0.414}, "details": {"static permittivity": "a mean over directions, with 12.8 along a and 9.29 along c of the calculated R-3c cell", "electronic permittivity": "a mean over directions, with 5.29 along a and 3.56 along c of the calculated R-3c cell", "refractive index": "a mean over directions, with 2.3 along a and 1.89 along c of the calculated R-3c cell"}, "vCPU_hours": 1.9, "longest_run": "revPBE DFPT Γ-point phonons, permittivity and Born charges with their ground state (10 atoms, 432 k-points, 480-point k-mesh for the field's response in a reduced basis, 720-point k-mesh for the sum of the electric susceptibility, spin-polarised): 7.0 min on 16 vCPUs (AMD EPYC)", "notes_on_the_results": {"notes": ["In revPBE, whose gaps are usually too narrow, the least direct gap is only 0.46 eV, so the index and the figures that follow from it may be too large."]}}, {"method": "RPBE", "program": "dft", "structure_from": "RPBE", "calculation": "the dielectric response", "magnetic_order_of_its_ground_state": "antiferromagnetic", "qualified_as": {"refractive index": "of the electrons alone, at long wavelengths", "birefringence": "of the electrons alone, at long wavelengths; in size"}, "caution": "Some of these results are doubtful; see the notes after them.", "values": {"static permittivity": 11.7, "electronic permittivity": 4.51, "refractive index": 2.12, "birefringence": 0.381}, "details": {"static permittivity": "a mean over directions, with 12.8 along a and 9.46 along c of the calculated R-3c cell", "electronic permittivity": "a mean over directions, with 5.03 along a and 3.46 along c of the calculated R-3c cell", "refractive index": "a mean over directions, with 2.24 along a and 1.86 along c of the calculated R-3c cell"}, "vCPU_hours": 1.6, "longest_run": "RPBE DFPT Γ-point phonons, permittivity and Born charges with their ground state (10 atoms, 384 k-points, 384-point k-mesh for the field's response in a reduced basis, 720-point k-mesh for the sum of the electric susceptibility, spin-polarised): 6.1 min on 16 vCPUs (AMD EPYC)", "notes_on_the_results": {"notes": ["In RPBE, whose gaps are usually too narrow, the least direct gap is only 0.51 eV, so the index and the figures that follow from it may be too large."]}}], "GGAs with dispersion forces": [{"method": "PBE+D3", "program": "dft", "structure_from": "PBE+D3", "calculation": "the dielectric response", "magnetic_order_of_its_ground_state": "antiferromagnetic", "qualified_as": {"refractive index": "of the electrons alone, at long wavelengths", "birefringence": "of the electrons alone, at long wavelengths; in size"}, "caution": "Some of these results are doubtful; see the notes after them.", "values": {"static permittivity": 13.7, "electronic permittivity": 8.62, "refractive index": 2.94, "birefringence": 0.0387}, "details": {"static permittivity": "a mean over directions, with 14.4 along a and 12.3 along c of the calculated R-3c cell", "electronic permittivity": "a mean over directions, with 8.69 along a and 8.47 along c of the calculated R-3c cell", "refractive index": "a mean over directions, with 2.95 along a and 2.91 along c of the calculated R-3c cell"}, "vCPU_hours": 4.5, "longest_run": "PBE+D3 DFPT Γ-point phonons, permittivity and Born charges with their ground state (20 atoms, 200 k-points, 480-point k-mesh for the field's response in a reduced basis, spin-polarised): 17 min on 16 vCPUs (AMD EPYC)", "notes_on_the_results": {"notes": ["In PBE+D3, whose gaps are usually too narrow, the least direct gap is only 0.33 eV, so the index and the figures that follow from it may be too large."]}}, {"method": "revPBE+D3", "program": "dft", "structure_from": "revPBE+D3", "calculation": "the dielectric response", "magnetic_order_of_its_ground_state": "antiferromagnetic", "qualified_as": {"refractive index": "of the electrons alone, at long wavelengths", "birefringence": "of the electrons alone, at long wavelengths; in size"}, "caution": "Some of these results are doubtful; see the notes after them.", "values": {"static permittivity": 11.7, "electronic permittivity": 6.54, "refractive index": 2.56, "birefringence": 0.171}, "details": {"static permittivity": "a mean over directions, with 12.5 along a and 10.1 along c of the calculated R-3c cell", "electronic permittivity": "a mean over directions, with 6.83 along a and 5.97 along c of the calculated R-3c cell", "refractive index": "a mean over directions, with 2.61 along a and 2.44 along c of the calculated R-3c cell"}, "vCPU_hours": 6.5, "longest_run": "revPBE+D3 DFPT Γ-point phonons, permittivity and Born charges with their ground state (20 atoms, 200 k-points, 800-point k-mesh for the field's response in a reduced basis, spin-polarised): 24 min on 16 vCPUs (AMD EPYC)", "notes_on_the_results": {"notes": ["In revPBE+D3, whose gaps are usually too narrow, the least direct gap is only 0.41 eV, so the index and the figures that follow from it may be too large."]}}], "meta-GGAs": [{"method": "r²SCAN+D3, with HSE06's ε∞", "program": "dft", "structure_from": "r²SCAN+D3", "calculation": "the dielectric response", "magnetic_order_of_its_ground_state": "antiferromagnetic", "caution": "Some of these results are doubtful; see the notes after them.", "values": {"static permittivity": 7.79}, "details": {"static permittivity": "a mean over directions, with 8.49 along a and 6.4 along c of the calculated R-3c cell"}, "vCPU_hours": 55, "longest_run": "r²SCAN+D3 finite-difference Γ-point phonons with their ground state (10 atoms, 294 k-points, spin-polarised): 30 min on 16 vCPUs (Intel Xeon)", "time_is_shared_with": ["HSE06"]}, {"method": "r²SCAN+D4, with HSE06's ε∞", "program": "dft", "structure_from": "r²SCAN+D4", "calculation": "the dielectric response", "magnetic_order_of_its_ground_state": "antiferromagnetic", "values": {"static permittivity": 7.82}, "details": {"static permittivity": "a mean over directions, with 8.52 along a and 6.42 along c of the calculated R-3c cell"}, "vCPU_hours": 36, "longest_run": "r²SCAN+D4 finite-difference Γ-point phonons with their ground state (10 atoms, 245 k-points, spin-polarised): 20 min on 16 vCPUs (Intel Xeon)", "time_is_shared_with": ["HSE06"]}, {"method": "r²SCAN+rVV10, with HSE06's ε∞", "program": "dft", "structure_from": "r²SCAN+rVV10", "calculation": "the dielectric response", "magnetic_order_of_its_ground_state": "antiferromagnetic", "values": {"static permittivity": 7.76}, "details": {"static permittivity": "a mean over directions, with 8.45 along a and 6.37 along c of the calculated R-3c cell"}, "vCPU_hours": 39, "longest_run": "r²SCAN+rVV10 finite-difference Γ-point phonons with their ground state (10 atoms, 245 k-points, spin-polarised): 31 min on 16 vCPUs (Intel Xeon)", "time_is_shared_with": ["HSE06"]}, {"method": "r²SCAN, with HSE06's ε∞", "program": "dft", "structure_from": "r²SCAN", "calculation": "the dielectric response", "magnetic_order_of_its_ground_state": "antiferromagnetic", "values": {"static permittivity": 7.89}, "details": {"static permittivity": "a mean over directions, with 8.6 along a and 6.48 along c of the calculated R-3c cell"}, "vCPU_hours": 34, "longest_run": "r²SCAN finite-difference Γ-point phonons with their ground state (10 atoms, 245 k-points, spin-polarised): 19 min on 16 vCPUs (Intel Xeon)", "time_is_shared_with": ["HSE06"]}], "functionals with a Hubbard U": [{"method": "PBE+U", "program": "dft", "structure_from": "PBE+U", "calculation": "the dielectric response", "magnetic_order_of_its_ground_state": "antiferromagnetic", "qualified_as": {"refractive index": "of the electrons alone, at long wavelengths", "birefringence": "of the electrons alone, at long wavelengths; in size"}, "values": {"static permittivity": 8.85, "electronic permittivity": 3.47, "refractive index": 1.86, "birefringence": 0.267}, "details": {"static permittivity": "a mean over directions, with 9.87 along a, 9.33 across it in the plane of a and b, and 7.36 normal to that of the calculated C2/c cell", "electronic permittivity": "a mean over directions, with 3.83 along a, 3.73 across it in the plane of a and b, and 2.85 normal to that of the calculated C2/c cell", "refractive index": "a mean over directions, with 1.96 along a, 1.93 across it in the plane of a and b, and 1.69 normal to that of the calculated C2/c cell"}, "vCPU_hours": 1.5, "longest_run": "PBE+U DFPT Γ-point phonons, permittivity and Born charges with their ground state (10 atoms, 96 k-points, spin-polarised): 5.7 min on 16 vCPUs (AMD EPYC)", "notes_on_the_results": {"notes": ["Its relaxed structure has space group C2/c."]}}, {"method": "r²SCAN+U, with HSE06's ε∞", "program": "dft", "structure_from": "r²SCAN+U", "calculation": "the dielectric response", "magnetic_order_of_its_ground_state": "antiferromagnetic", "values": {"static permittivity": 7.54}, "details": {"static permittivity": "a mean over directions, with 7.93 along a, 8.43 across it in the plane of a and b, and 6.26 normal to that of the calculated C2/c cell"}, "vCPU_hours": 43, "longest_run": "r²SCAN+U finite-difference Γ-point phonons with their ground state (20 atoms, 54 k-points, spin-polarised): 57 min on 16 vCPUs (Intel Xeon)", "time_is_shared_with": ["HSE06"], "notes_on_the_results": {"notes": ["Its relaxed structure has space group C2/c."]}}], "hybrid functionals": [{"method": "B3LYP", "program": "dft", "structure_from": "B3LYP", "calculation": "the dielectric response", "magnetic_order_of_its_ground_state": "antiferromagnetic", "qualified_as": {"refractive index": "of the electrons alone, at long wavelengths", "birefringence": "of the electrons alone, at long wavelengths; in size"}, "values": {"static permittivity": 8.22, "electronic permittivity": 3.23, "refractive index": 1.8, "birefringence": 0.223}, "details": {"static permittivity": "a mean over directions, with 8.91 along a and 6.85 along c of the calculated R-3c cell", "electronic permittivity": "a mean over directions, with 3.49 along a and 2.7 along c of the calculated R-3c cell", "refractive index": "a mean over directions, with 1.87 along a and 1.64 along c of the calculated R-3c cell"}, "vCPU_hours": 29, "longest_run": "B3LYP DFPT Γ-point phonons with their ground state (20 atoms, 18 k-points, spin-polarised): 60 min on 16 vCPUs (AMD EPYC)"}, {"method": "HSE06", "program": "dft", "structure_from": "r²SCAN+U", "calculation": "the dielectric response", "magnetic_order_of_its_ground_state": "antiferromagnetic", "qualified_as": {"electronic permittivity": "on the structure from r²SCAN+U", "refractive index": "on the structure from r²SCAN+U, of the electrons alone, at long wavelengths", "birefringence": "on the structure from r²SCAN+U, of the electrons alone, at long wavelengths; in size"}, "values": {"electronic permittivity": 3.19, "refractive index": 1.79, "birefringence": 0.232}, "details": {"electronic permittivity": "a mean over directions, with 3.42 along a, 3.48 across it in the plane of a and b, and 2.66 normal to that of the calculated C2/c cell", "refractive index": "a mean over directions, with 1.85 along a, 1.86 across it in the plane of a and b, and 1.63 normal to that of the calculated C2/c cell"}, "vCPU_hours": 12, "longest_run": "HSE06 DFPT permittivity and Born charges with their ground state (20 atoms, 18 k-points, spin-polarised): 32 min on 16 vCPUs (Intel Xeon)", "time_is_shared_with": ["r²SCAN+U, with HSE06's ε∞"], "notes_on_the_results": {"notes": ["Its relaxed structure has space group C2/c."]}}, {"method": "HSE06", "program": "dft", "structure_from": "HSE06", "calculation": "the dielectric response", "magnetic_order_of_its_ground_state": "antiferromagnetic", "qualified_as": {"refractive index": "of the electrons alone, at long wavelengths", "birefringence": "of the electrons alone, at long wavelengths; in size"}, "values": {"static permittivity": 7.87, "electronic permittivity": 3.17, "refractive index": 1.78, "birefringence": 0.218}, "details": {"static permittivity": "a mean over directions, with 8.5 along a and 6.61 along c of the calculated R-3c cell", "electronic permittivity": "a mean over directions, with 3.43 along a and 2.67 along c of the calculated R-3c cell", "refractive index": "a mean over directions, with 1.85 along a and 1.63 along c of the calculated R-3c cell"}, "vCPU_hours": 40, "longest_run": "HSE06 DFPT Γ-point phonons with their ground state (20 atoms, 18 k-points, spin-polarised): 90 min on 16 vCPUs (Intel Xeon)"}, {"method": "HSE06", "program": "dft", "structure_from": "r²SCAN", "calculation": "the dielectric response", "magnetic_order_of_its_ground_state": "antiferromagnetic", "qualified_as": {"electronic permittivity": "on the structure from r²SCAN", "refractive index": "on the structure from r²SCAN, of the electrons alone, at long wavelengths", "birefringence": "on the structure from r²SCAN, of the electrons alone, at long wavelengths; in size"}, "values": {"electronic permittivity": 3.22, "refractive index": 1.8, "birefringence": 0.225}, "details": {"electronic permittivity": "a mean over directions, with 3.49 along a and 2.7 along c of the calculated R-3c cell", "refractive index": "a mean over directions, with 1.87 along a and 1.64 along c of the calculated R-3c cell"}, "vCPU_hours": 5.0, "longest_run": "HSE06 DFPT permittivity and Born charges with their ground state (10 atoms, 100 k-points, spin-polarised): 10 min on 16 vCPUs (AMD EPYC)", "time_is_shared_with": ["r²SCAN, with HSE06's ε∞"]}, {"method": "HSE06", "program": "dft", "structure_from": "r²SCAN+rVV10", "calculation": "the dielectric response", "magnetic_order_of_its_ground_state": "antiferromagnetic", "qualified_as": {"electronic permittivity": "on the structure from r²SCAN+rVV10", "refractive index": "on the structure from r²SCAN+rVV10, of the electrons alone, at long wavelengths", "birefringence": "on the structure from r²SCAN+rVV10, of the electrons alone, at long wavelengths; in size"}, "values": {"electronic permittivity": 3.25, "refractive index": 1.8, "birefringence": 0.228}, "details": {"electronic permittivity": "a mean over directions, with 3.52 along a and 2.71 along c of the calculated R-3c cell", "refractive index": "a mean over directions, with 1.88 along a and 1.65 along c of the calculated R-3c cell"}, "vCPU_hours": 5.5, "longest_run": "HSE06 DFPT permittivity and Born charges with their ground state (10 atoms, 100 k-points, spin-polarised): 12 min on 16 vCPUs (AMD EPYC)", "time_is_shared_with": ["r²SCAN+rVV10, with HSE06's ε∞"]}, {"method": "HSE06", "program": "dft", "structure_from": "r²SCAN+D3", "calculation": "the dielectric response", "magnetic_order_of_its_ground_state": "antiferromagnetic", "qualified_as": {"electronic permittivity": "on the structure from r²SCAN+D3", "refractive index": "on the structure from r²SCAN+D3, of the electrons alone, at long wavelengths", "birefringence": "on the structure from r²SCAN+D3, of the electrons alone, at long wavelengths; in size"}, "values": {"electronic permittivity": 3.24, "refractive index": 1.8, "birefringence": 0.227}, "details": {"electronic permittivity": "a mean over directions, with 3.51 along a and 2.71 along c of the calculated R-3c cell", "refractive index": "a mean over directions, with 1.87 along a and 1.65 along c of the calculated R-3c cell"}, "vCPU_hours": 5.9, "longest_run": "HSE06 single point (10 atoms, 80 k-points, spin-polarised): 12 min on 16 vCPUs (Intel Xeon)", "time_is_shared_with": ["r²SCAN+D3, with HSE06's ε∞"]}, {"method": "HSE06", "program": "dft", "structure_from": "r²SCAN+D4", "calculation": "the dielectric response", "magnetic_order_of_its_ground_state": "antiferromagnetic", "qualified_as": {"electronic permittivity": "on the structure from r²SCAN+D4", "refractive index": "on the structure from r²SCAN+D4, of the electrons alone, at long wavelengths", "birefringence": "on the structure from r²SCAN+D4, of the electrons alone, at long wavelengths; in size"}, "values": {"electronic permittivity": 3.24, "refractive index": 1.8, "birefringence": 0.226}, "details": {"electronic permittivity": "a mean over directions, with 3.51 along a and 2.71 along c of the calculated R-3c cell", "refractive index": "a mean over directions, with 1.87 along a and 1.65 along c of the calculated R-3c cell"}, "vCPU_hours": 5.6, "longest_run": "HSE06 DFPT permittivity and Born charges with their ground state (10 atoms, 100 k-points, spin-polarised): 12 min on 16 vCPUs (AMD EPYC)", "time_is_shared_with": ["r²SCAN+D4, with HSE06's ε∞"]}, {"method": "HSE06+D3", "program": "dft", "structure_from": "HSE06+D3", "calculation": "the dielectric response", "magnetic_order_of_its_ground_state": "antiferromagnetic", "qualified_as": {"refractive index": "of the electrons alone, at long wavelengths", "birefringence": "of the electrons alone, at long wavelengths; in size"}, "caution": "Some of these results are doubtful; see the notes after them.", "values": {"static permittivity": 7.61, "electronic permittivity": 3.21, "refractive index": 1.79, "birefringence": 0.222}, "details": {"static permittivity": "a mean over directions, with 8.22 along a and 6.38 along c of the calculated R-3c cell", "electronic permittivity": "a mean over directions, with 3.47 along a and 2.69 along c of the calculated R-3c cell", "refractive index": "a mean over directions, with 1.86 along a and 1.64 along c of the calculated R-3c cell"}, "vCPU_hours": 26, "longest_run": "HSE06+D3 DFPT Γ-point phonons with their ground state (20 atoms, 18 k-points, spin-polarised): 59 min on 16 vCPUs (AMD EPYC)"}, {"method": "HSEsol", "program": "dft", "structure_from": "HSEsol", "calculation": "the dielectric response", "magnetic_order_of_its_ground_state": "antiferromagnetic", "qualified_as": {"refractive index": "of the electrons alone, at long wavelengths", "birefringence": "of the electrons alone, at long wavelengths; in size"}, "values": {"static permittivity": 7.59, "electronic permittivity": 3.28, "refractive index": 1.81, "birefringence": 0.225}, "details": {"static permittivity": "a mean over directions, with 8.2 along a and 6.38 along c of the calculated R-3c cell", "electronic permittivity": "a mean over directions, with 3.54 along a and 2.75 along c of the calculated R-3c cell", "refractive index": "a mean over directions, with 1.88 along a and 1.66 along c of the calculated R-3c cell"}, "vCPU_hours": 28, "longest_run": "HSEsol DFPT Γ-point phonons with their ground state (20 atoms, 18 k-points, spin-polarised): 60 min on 16 vCPUs (AMD EPYC)"}, {"method": "PBE0", "program": "dft", "structure_from": "PBE0", "calculation": "the dielectric response", "magnetic_order_of_its_ground_state": "antiferromagnetic", "qualified_as": {"refractive index": "of the electrons alone, at long wavelengths", "birefringence": "of the electrons alone, at long wavelengths; in size"}, "values": {"static permittivity": 7.83, "electronic permittivity": 3.17, "refractive index": 1.78, "birefringence": 0.217}, "details": {"static permittivity": "a mean over directions, with 8.46 along a and 6.58 along c of the calculated R-3c cell", "electronic permittivity": "a mean over directions, with 3.42 along a and 2.66 along c of the calculated R-3c cell", "refractive index": "a mean over directions, with 1.85 along a and 1.63 along c of the calculated R-3c cell"}, "vCPU_hours": 25, "longest_run": "PBE0 DFPT Γ-point phonons with their ground state (20 atoms, 18 k-points, spin-polarised): 58 min on 16 vCPUs (AMD EPYC)"}]}, "without_a_value": [{"methods": ["a repeat of the dielectric response, on r²SCAN+U"], "why": "It ran, and gave no value of this that we count."}, {"methods": ["the dielectric response, on r²SCANh"], "why": "It ran, and gave no value of this that we count. Its report says: A magnet's response isn't set up here in r²SCANh."}, {"methods": ["the dielectric response, on r²SCAN0"], "why": "It ran, and gave no value of this that we count. Its report says: A magnet's response isn't set up here in r²SCAN0."}, {"methods": ["the dielectric response, on LDA"], "why": "Our set-up doesn't run it: A permittivity needs an insulator, and this crystal has no gap, or almost none. That goes by its ground state in LDA, and not by the real crystal."}, {"methods": ["the dielectric response, on PBEsol"], "why": "It ran, and gave no value of this that we count. Its report says: This tool's values are printed only as calculated, and are too unsure to count as results. In PBEsol the least direct gap is only 0.11 eV, under our limit of 0.3 eV, below which the response to a field may not be converged."}], "notes_on_the_results": {"notes_on_several_methods": [{"methods": ["PBE+D3", "revPBE+D3", "r²SCAN+D3, with HSE06's ε∞", "HSE06, on the structure from r²SCAN+D3", "HSE06+D3"], "note": "D3's coefficients change steeply with this crystal's size, which may have given it a false cell, energy, modulus or magnetic order."}]}}